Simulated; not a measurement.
{"formula": "Rb2PdSb2", "space_group": "Cmcm", "property": "electric field gradients and quadrupole couplings", "method": {"name": "r²SCAN+rVV10", "program": "dft", "known_error": "In our tests on 74 crystals, 83 quadrupole couplings of various elements lay typically 10% from the measured ones, and within 25% four times in five, though small ones can be far off."}, "notes": ["The gradients are for atoms at rest. Vzz is the tensor's principal value of largest size. A coupling is the size of eQVzz/h, for the isotope's tabulated quadrupole moment Q (Stone, IAEA, INDC(NDS)-0833, 2021). A site's number counts its element's sites in the structure's order.", "Spin–orbit coupling is left out, which can move the gradients at and beside Sb. In our tests it moved some heavy elements' by next to nothing, and Bi's in Bi₂Se₃ by over half.", "The remaining notes are on the crystal's structure and ground state.", "Without spin–orbit coupling, a narrow gap in r²SCAN+rVV10 of a compound of Sb, Te, Hg or Tl can be too wide as well as too narrow."], "values": {"sites": {"Rb1": {"Vzz_1e21_V_per_m2": 4.9, "asymmetry": 0.22, "isotope": "87Rb", "quadrupole_coupling_size_MHz": 15.8, "highest_NQR_line_MHz": 7.97}, "Rb2": {"Vzz_1e21_V_per_m2": 1.72, "asymmetry": 0.36, "isotope": "87Rb", "quadrupole_coupling_size_MHz": 5.54, "highest_NQR_line_MHz": 2.83}, "Pd": {"Vzz_1e21_V_per_m2": null}, "Sb": {"Vzz_1e21_V_per_m2": 22.8, "asymmetry": 0.06, "Vzz_axis": "at 73° to its shortest bond (to Pd)", "isotope": "121Sb", "quadrupole_coupling_size_MHz": 300, "highest_NQR_line_MHz": 89.9}}}, "structure": {"cell": {"a": 7.161, "b": 14.882, "c": 6.51}, "sites": [["Rb", "4c", 0, 0.1972, 0.25], ["Rb", "4c", 0, 0.599, 0.25], ["Pd", "4a", 0, 0, 0], ["Sb", "8g", 0.1959, 0.8939, 0.25]], "relaxed_in": "r²SCAN+rVV10", "starting_structure": "a calculated one, made by putting other elements into a structure from the Materials Project or the Crystallography Open Database and relaxing it with the learned potential PET-OMat"}, "ground_state": {"method": "r²SCAN+rVV10", "program": "dft", "energy_above_hull_meV_per_atom": 0, "magnetic_order": "none"}, "notes_on_the_results": {"notes": ["In 10²¹ V/m², Vzz comes out as −2.57 (asymmetry 0.67) at Pd. That isn't given as a value, since it's what is left of large parts that cancel, on which our codes have disagreed.", "Among the atoms of Sb, Vzz lies along 2 different directions.", "By Löwdin's projections, Sb's p orbital along the axis of Vzz holds 1.08 electrons, and the two across it 1.39 each on average. These counts move charge from anions to cations, so they compare only between sites with like neighbours, and to about 0.03 electron. In our tests such counts followed large changes of a gradient, but not always those of about 10%."]}, "run_times": {"this_property": ["r²SCAN+rVV10 single point with electric field gradients (10 atoms, 120 k-points): 25 s on 4 vCPUs (Intel Xeon).", "r²SCAN+rVV10 single point (10 atoms, 120 k-points): 37 s on 4 vCPUs (Intel Xeon).", "Together these used 4.1 vCPU-minutes."]}}